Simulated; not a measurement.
{"formula": "YPtAl5", "space_group": "P4/mmm", "property": "optical response and colour of a metal", "method": {"name": "r²SCAN", "program": "dft", "known_error": "In our tests on 21 metals, its reflectance near 633 nm missed the measured one by 4 percentage points in the median, but by 19 to 28 in copper, TiN and AuAl₂, and in an earlier test by 38 in VN."}, "notes": ["The spectrum is that of independent particles, without local fields or spin–orbit coupling. The free electrons' damping isn't calculated, but taken as 0.1 eV. The transitions between bands are smeared by 0.1 eV, and their lifetimes, which would smooth peaks and dips, are left out.", "A reflectance is a flat surface's at normal incidence, and the colour is that of its mirror reflection in daylight. They and ε are means over polarisations. The film is free-standing and has that mean ε, and the sunlight is AM1.5G. The sphere is far smaller than the wavelength, and a value for a range is a mean over photon energy. The dip is the lowest clear local minimum from 390 to 750 nm, and its place is only rough.", "The lowest plasmon is taken as the first energy at which ε₁ rises through zero with an ε₂ under 2, or under 5 if that zero is sharp. The strongest peak of energy loss can lie far higher. Over 8 eV ε₁ often grazes zero, so the plasmon can be many eV wide, and another zero could have counted. Its energy hasn't been tested against measurement."], "structure": {"cell": {"a": 4.3, "c": 6.899}, "sites": [["Y", "1a", 0, 0, 0], ["Pt", "1b", 0, 0, 0.5], ["Al", "1c", 0.5, 0.5, 0], ["Al", "4i", 0, 0.5, 0.2998]], "relaxed_in": "r²SCAN", "starting_structure": "a calculated one from the Alexandria database"}, "values": {"unscreened_plasma_energy_of_free_electrons_eV": 5.2, "least_unscreened_plasma_energy_over_polarisations_eV": 3.71, "polarisation_of_plasmon_and_onset": "across c", "lowest_plasmon_eV": 16.17, "interband_onset_eV": null, "reflectance_percent": {"450 nm": 51, "550 nm": 55, "633 nm": 51, "650 nm": 51}, "permittivity_at_633_nm": {"ε1": 3.5, "ε2": 20}, "dip_in_reflectance": {"wavelength_nm": 420, "reflectance_percent": 48}, "interband_ε2": {"0.5 eV": 15, "0.75 eV": 15, "1 eV": 20, "1.25 eV": 24, "1.5 eV": 22, "2 eV": 20, "3 eV": 15, "5 eV": 11}, "colour_CIELAB": {"L*": 78, "a*": -4, "b*": 2, "C*": 4}, "sunlight_absorbed_by_an_opaque_piece_percent": 43, "daylight_through_a_10_nm_film_percent": 21, "width_of_hyperbolic_range_eV": 0.0, "absorption_of_a_small_sphere_in_water_um2_per_um3": {"400 to 700 nm": 15, "700 to 1350 nm": 5.6}, "mean_interband_ε2_from_800_to_2500_nm": 19}, "ground_state": {"method": "r²SCAN", "program": "dft", "energy_above_hull_meV_per_atom": 59, "magnetic_order": "none"}, "notes_on_the_results": {"notes": ["The free electrons' plasma energy is 5.20 eV (5.8 across c and 3.7 along c). The plasmon is given for light polarised across c, where the crystal conducts best. That polarisation's ε₁ first rises through zero at 1.87 eV, but with an ε₂ of 17 that is too damped to count as a plasmon. The lowest zero that is sharp, or has little loss, is the plasmon at 16.17 eV.", "Up to 8 eV, the mean ε₂ of the transitions between bands has local peaks of 24 at 1.3 eV and 18 at 3.4 eV. For light polarised across c, the ε₂ of the transitions between bands is already over 1 at 0.3 eV, the lowest energy that is looked at, so no onset is given. A clear window, in which it stays under 1 just above the plasmon, is looked for only where the plasmon lies under 5 eV.", "At 633 nm, depending on the polarisation, it reflects 50% across c and 53% along c, a contrast of 3 points.", "The absorption of a small sphere of it in water has no strong, clear peak between 0.5 and 5 eV, but rises to 51 μm² per μm³ by 5 eV. The sphere's plasmon needs ε₁ near −3.5 and a small ε₂.", "From 0.68 eV to 1.87 eV, ε₁ is negative for one polarisation and positive for another, and that is the widest of several such stretches. But to count as hyperbolic it has to be larger in size than ε₂ in both, and no such range is 0.05 eV wide. Within that stretch it comes nearest at 0.92 eV, where ε is −14 + 21i across c and 14 + 21i along c."]}, "run_times": {"this_property": ["r²SCAN single point with independent-particle optics (7 atoms, 490 k-points, 245-point k-mesh for the optics, 71 bands, k·p interpolation between the k-points): 29 s on 4 vCPUs (AMD EPYC)."]}}